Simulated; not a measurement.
{"formula": "WNiPt3", "space_group": "C2/c", "property": "magnetic ground state among collinear orders", "method": {"name": "r²SCAN", "program": "dft", "known_error": "On metals of V to Ni other than oxides and halides in our tests, it told rightly whether a magnet has a net moment or is an antiferromagnet in 82 of 96, made strong magnets' net moments 14% too large on average, and gave moments to 13 of 22 that have no magnetic order. Its competing phases and elements may have used any of our builds. Put on one zero, their energies agreed within 0.13 meV per atom in nine of ten, but about one magnetic run in fifty ended in another state."}, "notes": ["The values leave out spin–orbit coupling."], "values": {"magnetic_order": "none", "kind_of_order_is_decided_in_this_method": true, "net_moment_μB_per_formula_unit": 0.0}, "structure": {"cell": {"a": 4.704, "b": 13.81, "c": 4.689, "beta": 109.26}, "sites": [["W", "4e", 0, 0.1489, 0.25], ["Ni", "4e", 0, 0.3464, 0.25], ["Pt", "4e", 0, 0.5563, 0.25], ["Pt", "4e", 0, 0.7509, 0.25], ["Pt", "4e", 0, 0.9467, 0.25]], "relaxed_in": "r²SCAN", "starting_structure": "a calculated one from the Alexandria database"}, "ground_state": {"method": "r²SCAN", "program": "dft", "energy_above_hull_meV_per_atom": 30}, "notes_on_the_results": {"notes": ["No lower state came from starting with parallel or opposed spins."]}}